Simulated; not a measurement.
{"formula": "CuMgPu2O8", "space_group": "Cmmm", "property": "lattice thermal conductivity", "of": {"temperature_K": 300}, "method": {"name": "harmonic phonons by finite displacements in r²SCAN", "program": "Our DFT code for the forces and phonopy 4.13 for the interpolation, with our own scripts for the force constants and sums", "known_error": "In our tests of r²SCAN, 11 of 136 crystals with a measured structure had an imaginary mode, and in 7 crystals whose lowest mode was at 20i to 73i cm⁻¹, VASP's lay within 9 cm⁻¹ of it."}, "notes": ["Its magnetic state has less symmetry than its space group, as has any distortion that comes with it, which can split modes, and where it makes two kinds of one named point, the softer is listed.", "Wavevectors q are in the reciprocal axes of the conventional cell.", "The vibrations are calculated without spin–orbit coupling, which can shift them with such heavy atoms.", "We haven't tested the vibrations of any compound of Np, Pu, Am or Cm against measurement.", "The remaining notes are on the crystal's structure and ground state.", "A partly filled 5f shell has several states in r²SCAN, and a calculation can end in one that is up to 0.1 eV per atom above the lowest, with another gap and another ranking of the magnetic orders.", "r²SCAN puts the filled 5f levels of plutonium too high and the empty ones too low, so the real gap may be much wider than r²SCAN's, as it was by 1.5 to 2 eV in our tests of three dioxides.", "r²SCAN can choose the wrong magnetic order, or give one to a crystal that really has none."], "caution": "Some of these results are doubtful; see the notes after them.", "structure": {"cell": {"a": 6.472, "b": 6.465, "c": 6.937}, "sites": [["Cu", "2a", 0, 0, 0], ["Mg", "2d", 0, 0, 0.5], ["Pu", "4l", 0, 0.5, 0.2505], ["O", "4i", 0, 0.295, 0], ["O", "4j", 0, 0.3041, 0.5], ["O", "8o", 0.2072, 0, 0.253]], "relaxed_in": "r²SCAN", "starting_structure": "a calculated one from the Alexandria database"}, "values": {"conductivity_W_per_m_K": null}, "ground_state": {"method": "r²SCAN", "program": "our DFT code", "energy_above_hull_meV_per_atom": 49, "magnetic_order": "ferrimagnetic", "kind_of_order_is_decided_in_this_method": false}, "notes_on_the_results": {"notes": ["No conductivity was calculated, since the Boltzmann equation needs every phonon to be real.", "With so small a gap the electrons are smeared by 0.15 eV, as a metal's are, which can put some of them across it.", "There are imaginary modes at 1 of the 8 wavevectors that were calculated. The lowest calculated mode is 28i cm⁻¹ at q = (0, 0, 1/2). It has 69% of its kinetic energy on Pu and 28% on O, and moves the atoms mostly along a. O moves furthest. So the crystal would distort at 0 K, unless zero-point motion prevents it. Heat can make such a structure stable, which harmonic phonons can't show.", "The remaining notes are on the crystal's structure and ground state.", "The ground state's moments on plutonium are the spins alone, without the orbital moments that spin–orbit coupling brings. The real moments on plutonium, and their order, may be quite different, or they may vanish.", "The magnetic order is undecided, since the lowest states are too close to rank with confidence.", "The gap depends on the order: in r²SCAN and on the same k-points, another state, with opposed spins and no net moment, has a gap that is 0.43 eV wider.", "A distortion to a lower symmetry strains the crystal by up to 0.7% and shifts atoms by up to 0.08 Å, which is averaged out in the structure that is given."]}, "run_times": {"this_property": ["Our DFT code, r²SCAN single point, 123 runs (spin-polarised): from 50 s (12 atoms, 480 k-points) to 30 min (24 atoms, 504 k-points) on 16 vCPUs (Intel Xeon), summing to 20 h.", "phonopy, phonon spectrum and thermal properties from given force constants (12 atoms): 2 s on 4 vCPUs (Intel Xeon).", "phonopy, phonon density of states from given force constants (12 atoms): 1 s on 4 vCPUs (Intel Xeon).", "Together these used 319 vCPU-hours."]}}